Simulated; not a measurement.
{"formula": "ZrTaW4", "space_group": "F-43m", "property": "Bader charges", "method": {"name": "r²SCAN, with Bader's analysis of the density", "program": "our DFT code", "known_error": "In our tests on over 100 crystals, our DFT code's and VASP's mean charges of an element differed by 0.01 e in the median, and by about 0.3 e at most, in perchlorates, where our DFT code's match a calculation with all the electrons."}, "notes": ["A Bader charge is not an oxidation state: in a salt it's usually smaller, and in an alloy it also counts how the atoms share the space.", "Our own script averages the atoms' charges, and gives any maximum of the density on a bond between two like atoms of a non-metal or metalloid to those atoms.", "Electrons between the atoms, as in an electride, count as an atom's unless the density has a maximum there.", "The values leave out spin–orbit coupling."], "structure": {"cell": {"a": 7.539}, "sites": [["Zr", "4a", 0, 0, 0], ["Ta", "4c", 0.25, 0.25, 0.25], ["W", "16e", 0.6249, 0.6249, 0.6249]], "relaxed_in": "r²SCAN", "starting_structure": "a calculated one from the Alexandria database"}, "values": {"mean_charges_e": {"Zr": 1.61, "Ta": 0.94, "W": -0.64}, "mean_basin_volumes_Å3": {"Zr": 13.6, "Ta": 16.8, "W": 19.2}}, "ground_state": {"method": "r²SCAN", "program": "our DFT code", "energy_above_hull_meV_per_atom": 78, "magnetic_order": "none"}, "run_times": {"this_property": ["Our DFT code, r²SCAN single point with Bader charges (6 atoms, 1,024 k-points): 27 s on 4 vCPUs (Intel Xeon)."]}}